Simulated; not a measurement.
{"material": "amorphous Dy₀.₉Hf₀.₁O₁.₅₅ on GaP", "family": "amorphous insulators on silicon, germanium and other cubic channels", "design": {"channel": "GaP", "host": "Dy", "guest": "Hf", "share": 0.1, "nitrogen": 0}, "what": "one cell of amorphous Dy₀.₉Hf₀.₁O₁.₅₅", "formula": "Dy34Hf4O59", "method": "Quenched from the melt with the learned potential PET-MAD, which also gave the vibrations, and relaxed with its cell in r²SCAN (our DFT code). The gap with vibrations is from one snapshot, so its difference from the gap at rest is noisy. A gap is at Γ. It passes over one filled level for every 20 anions, and up to as many empty ones that are spread over fewer than ten atoms. The optical permittivity is from r²SCAN in VASP.", "check_against_measurements": {"summary": "This method failed its check, against internal photoemission from one group on 12 channels and photoemission from seven groups on silicon. Between channels, a change in the insulator's conduction edge over the channel's valence edge was 0.68 eV off (root mean square), where 0.5 was allowed and predicting no change gives 0.70. A change of insulator was 0.69 eV off for electrons, against 0.64, and 0.87 for holes, against 0.92. Without silica, both were about twice as far off as predicting no change. Against internal photoemission, the conduction edges of insulators other than silica lay 0.5 eV too low on silicon, on average, and 0.5 eV too high on germanium. Barriers for holes were 0.7 eV too high on average, and Al₂O₃'s and HfO₂'s on silicon 0.9 to 2.3 eV too high. Nine of the alloy channels weren't compared, SiGe among them. The channel's gap, which the barrier for electrons subtracts, is unchecked, as are the density, the permittivity and the bonds.", "properties": {}}, "known_limit": "Where our DFT code holds a lanthanide's 4f shell in the core, it uses pslibrary's PAW files with an added f projector. That projector was set by agreement with VASP, so a repeat in VASP isn't wholly independent.", "caveats": ["The learned potential treated Dy as Y. DFT has Dy with its 4f shell in the core, so the edges leave out any 4f levels.", "By our own rule, a cell is partly crystallised if its cations' strongest Bragg peak is over half a perfect crystal's. Glassy ones have 0.15 to 0.4 of it, and some lie between.", "The hybrid's gaps of these glasses can miss those of real films by about 2 eV either way. Silica's is 9.9 eV against a measured 8.9 (Afanas'ev and Stesmans, 2000)."], "quench_ps": 13.8, "partly_crystallised": false, "density_g_cm3": 8.28, "optical_permittivity_zz": 3.864, "gap_ev": {"r2scan": 4.03, "hse06": 5.002, "dielectric_dependent_pbe0": 5.815, "dielectric_dependent_pbe0_with_vibrations": 5.542}, "cations": {"Dy": {"anions_around": 6.147, "median_bond_angstrom": 2.288}, "Hf": {"anions_around": 5.75, "median_bond_angstrom": 2.071}}, "largest_force_left_ev_angstrom": 0.053, "structure_from_learned_potential": {"lattice_angstrom": [[11.391, 0.0, 0.0], [0.0, 11.391, 0.0], [0.0, 0.0, 11.391]], "sites_fractional": [["O", 0.8612, 0.7233, 0.7166], ["Dy", 0.8512, 0.4211, 0.0246], ["Dy", 0.9634, 0.9288, 0.2631], ["Dy", 0.4226, 0.7011, 0.2456], ["O", 0.9306, 0.7973, 0.108], ["O", 0.7268, 0.1824, 0.7639], ["O", 0.0169, 0.2269, 0.7061], ["Dy", 0.1427, 0.2316, 0.3116], ["O", 0.038, 0.7475, 0.551], ["Dy", 0.1388, 0.5139, 0.1571], ["O", 0.4693, 0.7017, 0.0585], ["Hf", 0.594, 0.8322, 0.7359], ["Dy", 0.2829, 0.5545, 0.891], ["O", 0.6647, 0.9083, 0.5967], ["O", 0.4697, 0.4774, 0.532], ["O", 0.1668, 0.0235, 0.6643], ["O", 0.2377, 0.6863, 0.7405], ["Dy", 0.8524, 0.3254, 0.7418], ["O", 0.2285, 0.519, 0.5312], ["O", 0.0645, 0.8417, 0.8551], ["O", 0.3193, 0.1883, 0.9585], ["Dy", 0.6792, 0.1181, 0.948], ["O", 0.5258, 0.5521, 0.3035], ["Dy", 0.2485, 0.8743, 0.7564], ["O", 0.015, 0.5566, 0.3287], ["Dy", 0.637, 0.5292, 0.4628], ["Dy", 0.398, 0.6233, 0.6269], ["O", 0.7491, 0.4032, 0.3344], ["O", 0.1413, 0.4723, 0.7834], ["Dy", 0.5768, 0.5822, 0.9633], ["O", 0.0767, 0.0508, 0.374], ["O", 0.2364, 0.3691, 0.2362], ["O", 0.255, 0.2851, 0.6973], ["O", 0.849, 0.0179, 0.9305], ["Dy", 0.0076, 0.1262, 0.5398], ["Dy", 0.153, 0.2814, 0.8668], ["Hf", 0.2486, 0.0505, 0.0334], ["O", 0.457, 0.5774, 0.8086], ["O", 0.7505, 0.4363, 0.598], ["Dy", 0.4824, 0.8841, 0.4871], ["O", 0.3187, 0.9344, 0.9191], ["O", 0.8939, 0.9921, 0.6181], ["O", 0.67, 0.7223, 0.8567], ["Dy", 0.4619, 0.1439, 0.3495], ["Dy", 0.8067, 0.8285, 0.9619], ["Dy", 0.6146, 0.4163, 0.19], ["Dy", 0.3264, 0.1402, 0.5968], ["O", 0.5734, 0.0457, 0.1086], ["O", 0.8055, 0.6308, 0.4376], ["Dy", 0.9566, 0.1386, 0.0558], ["O", 0.3076, 0.2474, 0.4428], ["O", 0.9524, 0.2901, 0.9279], ["O", 0.6823, 0.8387, 0.0955], ["O", 0.2203, 0.4058, 0.0027], ["O", 0.3457, 0.0051, 0.4392], ["Dy", 0.7985, 0.2161, 0.292], ["Dy", 0.7347, 0.5854, 0.7185], ["Hf", 0.6769, 0.9509, 0.2352], ["O", 0.8399, 0.2044, 0.4845], ["O", 0.5318, 0.8656, 0.3011], ["O", 0.7225, 0.5564, 0.1085], ["O", 0.8314, 0.0479, 0.1856], ["O", 0.2929, 0.1263, 0.202], ["Dy", 0.3597, 0.4364, 0.3818], ["Dy", 0.2352, 0.9524, 0.2984], ["Dy", 0.1546, 0.6701, 0.4153], ["Hf", 0.1418, 0.3943, 0.617], ["O", 0.5979, 0.6809, 0.6121], ["O", 0.9789, 0.4823, 0.6323], ["O", 0.9634, 0.5503, 0.0942], ["O", 0.1056, 0.0983, 0.9287], ["O", 0.2731, 0.5912, 0.2798], ["O", 0.0638, 0.3134, 0.4731], ["O", 0.5123, 0.1124, 0.552], ["O", 0.7372, 0.2701, 0.0928], ["O", 0.0944, 0.0028, 0.129], ["Dy", 0.9955, 0.0136, 0.7867], ["Dy", 0.1186, 0.8077, 0.0521], ["Dy", 0.9045, 0.449, 0.4558], ["Dy", 0.8609, 0.6445, 0.2267], ["O", 0.4296, 0.8448, 0.6812], ["O", 0.4937, 0.4279, 0.0391], ["O", 0.2012, 0.6489, 0.0307], ["O", 0.3547, 0.7447, 0.4503], ["O", 0.5998, 0.952, 0.8676], ["O", 0.9771, 0.2561, 0.2094], ["Dy", 0.0445, 0.6532, 0.7167], ["Dy", 0.4885, 0.8877, 0.0265], ["O", 0.8051, 0.8592, 0.3407], ["Dy", 0.3588, 0.3087, 0.0992], ["O", 0.476, 0.3103, 0.2678], ["Dy", 0.7027, 0.1024, 0.5836], ["Dy", 0.8501, 0.8025, 0.5358], ["O", 0.3135, 0.892, 0.1363], ["O", 0.6524, 0.0917, 0.351], ["O", 0.1132, 0.8035, 0.2777], ["O", 0.7658, 0.4645, 0.8599]]}, "structure_after_r2scan": {"lattice_angstrom": [[11.272, 0.144, -0.094], [0.144, 11.561, -0.577], [-0.094, -0.577, 11.086]], "sites_fractional": [["O", 0.8789, 0.7781, 0.7471], ["Dy", 0.8768, 0.4509, 0.9969], ["Dy", 0.9523, 0.967, 0.2613], ["Dy", 0.3982, 0.681, 0.2203], ["O", 0.9107, 0.8214, 0.1018], ["O", 0.6991, 0.188, 0.7588], ["O", 0.9905, 0.2748, 0.7315], ["Dy", 0.1461, 0.2241, 0.3205], ["O", 0.0687, 0.7733, 0.5784], ["Dy", 0.1384, 0.4953, 0.1464], ["O", 0.4602, 0.6796, 0.0268], ["Hf", 0.597, 0.8225, 0.7243], ["Dy", 0.3024, 0.5682, 0.9094], ["O", 0.6777, 0.8822, 0.5882], ["O", 0.4849, 0.4708, 0.5173], ["O", 0.1626, 0.0393, 0.6745], ["O", 0.262, 0.6934, 0.7645], ["Dy", 0.8066, 0.3232, 0.6966], ["O", 0.232, 0.525, 0.5436], ["O", 0.0974, 0.8465, 0.8717], ["O", 0.2991, 0.1751, 0.9578], ["Dy", 0.673, 0.1278, 0.9278], ["O", 0.5213, 0.5433, 0.2814], ["Dy", 0.2608, 0.8797, 0.7431], ["O", 0.0108, 0.5597, 0.3096], ["Dy", 0.6387, 0.5411, 0.4474], ["Dy", 0.4094, 0.6056, 0.6412], ["O", 0.7543, 0.3957, 0.3308], ["O", 0.1351, 0.5038, 0.801], ["Dy", 0.5959, 0.5648, 0.939], ["O", 0.0903, 0.0542, 0.397], ["O", 0.2337, 0.3469, 0.2219], ["O", 0.2354, 0.2917, 0.6939], ["O", 0.8417, 0.0313, 0.9242], ["Dy", 0.014, 0.1394, 0.5682], ["Dy", 0.1476, 0.2771, 0.8751], ["Hf", 0.2301, 0.0366, 0.028], ["O", 0.4623, 0.5369, 0.7999], ["O", 0.7558, 0.448, 0.5728], ["Dy", 0.4712, 0.8869, 0.479], ["O", 0.3409, 0.9454, 0.9057], ["O", 0.8947, 0.0036, 0.62], ["O", 0.6705, 0.7132, 0.8436], ["Dy", 0.4496, 0.1317, 0.3055], ["Dy", 0.7885, 0.8458, 0.9519], ["Dy", 0.6344, 0.4099, 0.1699], ["Dy", 0.3265, 0.1421, 0.5937], ["O", 0.5331, 0.0227, 0.1498], ["O", 0.8159, 0.6427, 0.4587], ["Dy", 0.9366, 0.1645, 0.0661], ["O", 0.3185, 0.2483, 0.4357], ["O", 0.0205, 0.3321, 0.0341], ["O", 0.6667, 0.8239, 0.0922], ["O", 0.2499, 0.4131, 0.9892], ["O", 0.3561, 0.0198, 0.4249], ["Dy", 0.7707, 0.2061, 0.3308], ["Dy", 0.7826, 0.6045, 0.6968], ["Hf", 0.6647, 0.9306, 0.2441], ["O", 0.8219, 0.1993, 0.5188], ["O", 0.5356, 0.8272, 0.3009], ["O", 0.7451, 0.5509, 0.1086], ["O", 0.7884, 0.0484, 0.1897], ["O", 0.28, 0.1089, 0.1977], ["Dy", 0.3661, 0.4237, 0.3719], ["Dy", 0.2275, 0.9342, 0.3029], ["Dy", 0.1527, 0.6765, 0.4134], ["Hf", 0.1344, 0.4183, 0.6328], ["O", 0.6078, 0.6632, 0.6162], ["O", 0.9762, 0.5298, 0.6272], ["O", 0.985, 0.5984, 0.0622], ["O", 0.0822, 0.1044, 0.9314], ["O", 0.2704, 0.5671, 0.2934], ["O", 0.0553, 0.3218, 0.4854], ["O", 0.4952, 0.0541, 0.6209], ["O", 0.7656, 0.2718, 0.0475], ["O", 0.0822, 0.9912, 0.1252], ["Dy", 0.9898, 0.983, 0.7956], ["Dy", 0.102, 0.7853, 0.0664], ["Dy", 0.9136, 0.4647, 0.4399], ["Dy", 0.8739, 0.6778, 0.2176], ["O", 0.4311, 0.8142, 0.66], ["O", 0.5197, 0.4056, 0.0124], ["O", 0.229, 0.6447, 0.081], ["O", 0.3132, 0.7864, 0.3985], ["O", 0.6129, 0.9407, 0.8753], ["O", 0.9536, 0.1988, 0.2634], ["Dy", 0.0667, 0.6783, 0.7379], ["Dy", 0.4773, 0.8713, 0.025], ["O", 0.8142, 0.8606, 0.3404], ["Dy", 0.3715, 0.3063, 0.0789], ["O", 0.498, 0.2973, 0.2466], ["Dy", 0.6889, 0.0726, 0.5882], ["Dy", 0.8721, 0.8187, 0.5345], ["O", 0.294, 0.8759, 0.12], ["O", 0.6291, 0.0724, 0.388], ["O", 0.0768, 0.8018, 0.2823], ["O", 0.7753, 0.4789, 0.8339]]}, "run_times": ["r²SCAN and HSE06 on the channel's crystal in our DFT code (8 atoms): 15 s on 16 vCPUs (AMD EPYC).", "melt, quench and vibrations of the glass with PET-MAD, 6 runs (97 atoms): 1,335 to 1,439 s each on 4 vCPUs (AMD EPYC).", "r²SCAN relaxation of the glass in our DFT code, 6 runs (97 atoms): 155 to 1,156 s each on 16 vCPUs (AMD EPYC, Intel Xeon).", "levels of the glass in our DFT code, once with HSE06 and twice with dielectric-dependent PBE0, 6 runs (97 atoms): 269 to 826 s each on 16 vCPUs (AMD EPYC, Intel Xeon).", "melt and quench of the insulator on the channel with PET-MAD, 10 runs (212 atoms): 507 to 1,205 s each on 16 vCPUs (AMD EPYC, Intel Xeon).", "r²SCAN relaxation of the stack in our DFT code, 10 runs (212 atoms): 209 to 507 s each on 16 vCPUs (AMD EPYC, Intel Xeon)."]}